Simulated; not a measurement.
{"formula": "La2Ag2Ga", "space_group": "C2/m", "property": "optical response and colour of a metal", "method": {"name": "r²SCAN", "program": "dft", "known_error": "In our tests on 21 metals, its reflectance near 633 nm missed the measured one by 4 percentage points in the median, but by 19 to 28 in copper, TiN and AuAl₂, and in an earlier test by 38 in VN."}, "notes": ["The spectrum is that of independent particles, without local fields or spin–orbit coupling. The free electrons' damping isn't calculated, but taken as 0.1 eV. The transitions between bands are smeared by 0.1 eV, and their lifetimes, which would smooth peaks and dips, are left out.", "A reflectance is a flat surface's at normal incidence, and the colour is that of its mirror reflection in daylight. They and ε are means over polarisations. The film is free-standing and has that mean ε, and the sunlight is AM1.5G. The sphere is far smaller than the wavelength, and a value for a range is a mean over photon energy.", "r²SCAN puts the filled d bands of Ag too high, so any transitions from them begin too low, in a true metal by some tenths of an eV. r²SCAN misplaces the f levels of La, so the transitions from or to them are unreliable.", "The lowest plasmon is taken as the first energy at which ε₁ rises through zero with an ε₂ under 2, or under 5 if that zero is sharp. The strongest peak of energy loss can lie far higher. Over 8 eV ε₁ often grazes zero, so the plasmon can be many eV wide, and another zero could have counted. Its energy hasn't been tested against measurement."], "structure": {"cell": {"a": 11.11, "b": 4.584, "c": 11.407, "beta": 116.22}, "sites": [["La", "4i", 0.0321, 0, 0.3505], ["La", "4i", 0.1996, 0, 0.1147], ["Ag", "4i", 0.3559, 0, 0.4337], ["Ag", "4i", 0.4904, 0, 0.1189], ["Ga", "4i", 0.2694, 0, 0.6626]], "relaxed_in": "r²SCAN", "starting_structure": "a calculated one from the Alexandria database"}, "values": {"unscreened_plasma_energy_of_free_electrons_eV": 2.39, "least_unscreened_plasma_energy_over_polarisations_eV": 2.0, "polarisation_of_plasmon_and_onset": "in the direction in which the crystal conducts best", "lowest_plasmon_eV": 11.44, "interband_onset_eV": null, "reflectance_percent": {"450 nm": 50, "550 nm": 56, "633 nm": 60, "650 nm": 60}, "permittivity_at_633_nm": {"ε1": -7.0, "ε2": 15}, "interband_ε2": {"0.5 eV": 88, "0.75 eV": 48, "1 eV": 37, "1.25 eV": 29, "1.5 eV": 22, "2 eV": 15, "3 eV": 6.9, "5 eV": 6.6}, "plasmonic_quality_−ε1/ε2_at_633_nm": 0.46, "colour_CIELAB": {"L*": 80, "a*": 0, "b*": 6, "C*": 6}, "sunlight_absorbed_by_an_opaque_piece_percent": 40, "daylight_through_a_10_nm_film_percent": 33, "width_of_hyperbolic_range_eV": 0.0, "absorption_of_a_small_sphere_in_water_um2_per_um3": {"400 to 700 nm": 26, "700 to 1350 nm": 5.7}, "mean_interband_ε2_from_800_to_2500_nm": 40}, "ground_state": {"method": "r²SCAN", "program": "dft", "energy_above_hull_meV_per_atom": 64, "magnetic_order": "none"}, "notes_on_the_results": {"notes": ["The free electrons' plasma energy is 2.39 eV (2.6 along b, 2.5 along a and 2.0 perpendicular to the ab plane). The plasmon is given for light polarised in the direction in which the crystal conducts best. That polarisation's ε₁ first rises through zero at 3.19 eV, but with an ε₂ of 5.5 that is too damped to count as a plasmon. The lowest zero that is sharp, or has little loss, is the plasmon at 11.44 eV.", "For light polarised in the direction in which the crystal conducts best, the ε₂ of the transitions between bands is already over 1 at 0.3 eV, the lowest energy that is looked at, so no onset is given. A clear window, in which it stays under 1 just above the plasmon, is looked for only where the plasmon lies under 5 eV.", "At 633 nm, depending on the polarisation, the reflectance runs from 57 to 64%, a contrast of 6 points by the unrounded values.", "The absorption of a small sphere of it in water has no strong, clear peak between 0.5 and 5 eV, but rises to 73 μm² per μm³ by 5 eV. The sphere's plasmon needs ε₁ near −3.5 and a small ε₂.", "From 3.20 eV to 4.58 eV, ε₁ is negative for one polarisation and positive for another, and that is the widest of several such stretches. But to count as hyperbolic it has to be larger in size than ε₂ in both, and no such range is 0.05 eV wide. Within that stretch it comes nearest at 3.64 eV, where ε is −2.5 + 6.6i at 26° from a and 2.1 + 5.3i along b."]}, "run_times": {"this_property": ["r²SCAN single point with independent-particle optics (10 atoms, 240 k-points, 120-point k-mesh for the optics, 194 bands, k·p interpolation between the k-points): 57 s on 16 vCPUs (Intel Xeon)."]}}